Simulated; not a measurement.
{"formula": "Sr2Pd6CuGe", "space_group": "C2/m", "property": "orbital make-up of the electronic states", "method": {"name": "r²SCAN, with Löwdin's projections of the states", "program": "our DFT code", "known_error": "In our tests on 61 crystals, our DFT code and VASP agreed within 0.05 eV on a centre and 1 point on a share nine times in ten, but another choice of orbitals often changes a share by 10 to 60% of itself, and typically moves a centre by 0.1 eV, or by 0.3 for an early metal's d and 0.7 for a metal's p."}, "notes": ["Our DFT code projects the states on free atoms' orbitals, made orthogonal by Löwdin's method, and our own script averages over energy, so counts and shares are approximate.", "A shell's centre is the mean energy of the middle 80% of its filled states, over all its element's atoms, and its marks are the means around their 10% and 90% points. Its count includes its share of the bonds, so a formally empty shell has one too.", "Energies are from the Fermi level, and states are counted down to −12 eV, or −17 for Ge 4s and Ge 4p. A shell may have gaps between its marks, so its centre is a mean and needn't be a level. Weight in a distant band can pull a mark far out, and the centre too.", "Densities of states are of both spins, and are converged to about 5%, except beside narrow peaks and in dips. Those at the Fermi level are averaged over about 0.1 eV, so beside a steep edge they take in its tail.", "The rest of the states lies in shells that aren't named, such as most elements' outer s, or in no orbital, as between the atoms. Most metals' empty p shells aren't projected on, so their neighbours' counts and shares take in part of that weight.", "The empty d shell of Sr is projected on for the shares, and not for the counts.", "The d shell of Sr is wide enough to take in part of the neighbours' states, so its weight at the Fermi level can be too high."], "structure": {"cell": {"a": 11.968, "b": 5.526, "c": 8.262, "beta": 132.08}, "sites": [["Sr", "4i", 0.2604, 0, 0.7971], ["Pd", "4i", 0.2491, 0, 0.3937], ["Pd", "8j", 0.0057, 0.2462, 0.2638], ["Cu", "2a", 0, 0, 0], ["Ge", "2d", 0, 0.5, 0.5]], "relaxed_in": "r²SCAN", "starting_structure": "a calculated one from the Alexandria database"}, "values": {"filled_shells": {"Pd 4d": {"electrons_per_atom": 9.5, "centre_eV": -2.67, "lower_mark_eV": -4.3, "upper_mark_eV": -1.2}, "Cu 3d": {"electrons_per_atom": 9.8, "centre_eV": -2.39, "lower_mark_eV": -3.7, "upper_mark_eV": -1.3}, "Ge 4s": {"electrons_per_atom": 1.5, "centre_eV": -9.19, "lower_mark_eV": -9.9, "upper_mark_eV": -2.9}, "Ge 4p": {"electrons_per_atom": 2.8, "centre_eV": -3.56, "lower_mark_eV": -5.6, "upper_mark_eV": -0.7}}, "states_at_the_fermi_level_per_eV_per_atom": 0.34, "mean_states_per_eV_per_atom_in_ranges_from_the_fermi_level": {"−1.5 to 0 eV": 0.8, "−0.3 to 0 eV": 0.32, "0 to 0.3 eV": 0.35, "0 to 1.5 eV": 0.35}, "shares_at_the_fermi_level_percent": {"Pd 4d": 35, "Ge 4p": 16, "Sr 4d": 11, "Cu 3d": 3, "Ge 4s": 2, "the rest": 34}, "states_at_the_fermi_level_per_eV_per_atom_of_its_element": {"Sr 4d": 0.19, "Pd 4d": 0.19, "Cu 3d": 0.1, "Ge 4s": 0.055, "Ge 4p": 0.53}}, "ground_state": {"method": "r²SCAN", "program": "our DFT code", "energy_above_hull_meV_per_atom": 90, "magnetic_order": "none"}, "notes_on_the_results": {"notes": ["Within 1.5 eV of the Fermi level the density of states, per eV and atom and averaged over about 0.1 eV, is highest (2.39) at the lower end of that range. Within 1.5 eV of the Fermi level it is lowest (0.27) at −0.40 eV."]}, "run_times": {"this_property": ["Our DFT code, r²SCAN single point with density of states, 2 runs (10 atoms, 8×8×8 k-mesh, 14×14×14 k-mesh for the density of states): 2.0 to 2.6 min each on 16 vCPUs (Intel Xeon).", "Of these, the runs added for the analysis of the shells (methods run: r²SCAN) used 42 vCPU-minutes.", "Of these, the runs added for the analysis of the Fermi level (methods run: r²SCAN) used 32 vCPU-minutes.", "A calculation may also rest on runs that weren't added for it."]}}